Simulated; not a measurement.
{"formula": "BaCu(PO4)Cl", "space_group": "P2_12_12_1", "property": "relaxed structure and formation energy", "method": {"name": "r²SCAN+U (U = 3 eV on Cu)", "program": "dft", "known_error": "On oxides, oxysalts and halides of mono- and divalent Cu in our tests, each left out of the fit of its elements' energies, it missed measured formation enthalpies by 0.02 eV per atom on average. Its competing phases and elements may have used one too. Put on one zero, their energies agreed within 0.13 meV per atom in nine of ten, but about one magnetic run in fifty ended in another state."}, "notes": ["The hull is built from a list of measured and predicted phases of these elements, in the same method. Most of those were relaxed by a learned potential and then loosely by DFT, which in a few left the potential's cell as it was.", "The energies of the metals with a U, and of O₂, F₂ and Cl₂, each have a shift that is fitted to measured formation enthalpies.", "A label such as O1 counts that element's sites, in the structure's order.", "The formation energy is relative to bcc Ba, Cu's fitted energy, black P (measured enthalpies usually start from red P or else from white P, which lies higher), O₂'s fitted energy and Cl₂'s fitted energy.", "Our list of phases has no other structure of this formula, so none was compared.", "In our tests on ten oxides and oxychlorides of divalent Cu, the gap in r²SCAN with a U missed measured ones by 0.4 eV on average, and was from 1.0 too narrow to 0.4 too wide.", "r²SCAN+U can choose the wrong magnetic order, or give one to a crystal that really has none."], "caution": "Some of these results are doubtful; see the notes after them.", "structure": {"cell": {"a": 7.293, "b": 7.884, "c": 8.691}, "sites": [["Ba", "4a", 0.1271, 0.0138, 0.2067], ["Cu", "4a", 0.1346, 0.4904, 0.6787], ["P", "4a", 0.1269, 0.6857, 0.9193], ["O", "4a", 0.0259, 0.0807, 0.6566], ["O", "4a", 0.0794, 0.8771, 0.9157], ["O", "4a", 0.1627, 0.6391, 0.0883], ["O", "4a", 0.2058, 0.3491, 0.3135], ["Cl", "4a", 0.1659, 0.7336, 0.465]], "relaxed_in": "r²SCAN+U (U = 3 eV on Cu)", "before_relaxation": {"source": "a calculated one from the Materials Project", "space_group": "P2_12_12_1", "cell": {"a": 7.385, "b": 7.995, "c": 8.81}, "sites": [["Ba", "4a", 0.1263, 0.0176, 0.2024], ["Cu", "4a", 0.1352, 0.4846, 0.6825], ["P", "4a", 0.1268, 0.6838, 0.9188], ["O", "4a", 0.0247, 0.077, 0.6554], ["O", "4a", 0.0782, 0.874, 0.9147], ["O", "4a", 0.163, 0.6397, 0.0874], ["O", "4a", 0.2068, 0.3503, 0.313], ["Cl", "4a", 0.1697, 0.7382, 0.4585]]}}, "values": {"formation_energy_eV_per_atom": -2.422, "energy_above_hull_meV_per_atom": 0, "band_gap_eV": 1.98, "gap_is_direct": false, "least_direct_gap_eV": 1.99, "density_g_per_cm3": 4.4, "volume_Å3_per_atom": 15.62, "magnetic_order": "antiferromagnetic", "kind_of_order_is_decided_in_this_method": true, "net_moment_μB_per_formula_unit": 0.0, "dimensions_of_bonding": 3, "is_polar": false, "nearest_neighbours_Å": {"P–O": 1.54, "Cu–O": 1.96, "Ba–O": 2.67, "Cu–Cl": 2.68}, "neighbours": {"Ba": "7 O at 2.67 to 3.14 Å and 3 Cl (1 at 3.13, 1 at 3.16 and 1 at 3.26 Å)", "Cu": "4 O (1 at 1.96, 2 at 1.98 and 1 at 2.08 Å) and 1 Cl at 2.68 Å", "P": "4 O (2 at 1.54 and 2 at 1.55 Å)", "O1": "1 P at 1.54 Å, 1 Cu at 1.98 Å (P–O–Cu 94°) and 1 Ba at 2.67 Å", "O2, O3 and O4": "1 P at 1.54 to 1.55 Å, 1 Cu at 1.96 to 2.08 Å (P–O–Cu 90 to 129°) and 2 Ba at 2.76 to 3.14 Å", "Cl": "1 Cu at 2.68 Å and 3 Ba (1 at 3.13, 1 at 3.16 and 1 at 3.26 Å)"}, "shortest_distances_of_other_pairs_Å": {"Cu–P": 2.6, "Ba–P": 3.5, "Ba–Cu": 3.73}, "lowest_mixture_of_other_formulas": [{"formula": "BaCuP2O7", "space_group": "P-1", "share_of_atoms": 0.688, "formation_energy_eV_per_atom": -2.542, "structure_is_from": "the Materials Project"}, {"formula": "BaCl2", "space_group": "Fm-3m", "share_of_atoms": 0.188, "formation_energy_eV_per_atom": -2.935, "structure_is_from": "the Materials Project"}, {"formula": "CuO", "space_group": "C2/c", "share_of_atoms": 0.125, "formation_energy_eV_per_atom": -0.813, "structure_is_from": "the Materials Project"}], "energy_above_that_mixture_meV_per_atom": -22}, "notes_on_the_results": {"notes": ["DFT reaches this structure both by itself and after a learned potential has taken the relaxation's first steps. No distortion of lower symmetry was looked for, except any that an order of spins or orbitals brings, so the crystal may be unstable against one.", "The BaCl₂ in the mixture lies 4 meV per atom below its usual form, which is in space group Pnma (COD 1528836).", "The relaxed crystal is itself among the listed phases, one from the Materials Project, and the Materials Project or the COD lists a sample in its space group.", "Occupations of the d shells' natural orbitals, out of 1 for each spin, with U = 3 eV on Cu: Cu, majority 1.00 × 3, 0.99 × 2 and minority 1.00 × 3, 0.99, 0.31.", "The electrons with a U may settle in several states, and this is the lowest that a search found in this cell.", "The band gap is indirect, from a point near k = (0, 0.08, 0.33) to the zone-boundary point k = (0, 0.5, 0.5). The least direct gap lies at a point near k = (0, 0.23, 0.22). Here k is in the reciprocal axes of the conventional cell."]}, "run_times": {"relaxation_and_ground_state": ["The learned potential PET-MAD, first guess at the structure, which DFT may not use (32 atoms): 12 s on 4 vCPUs (Intel Xeon).", "r²SCAN+U single point, 21 runs (spin-polarised): from 20 s (32 atoms, 24 k-points, light settings) to 2.0 min (32 atoms, 96 k-points) on 16 vCPUs, summing to 15 min.", "r²SCAN+U single point, 3 runs (32 atoms, 24 k-points, light settings): from 29 s to 64 s (spin-polarised) on 4 vCPUs (AMD EPYC), summing to 2.5 min.", "r²SCAN+U search for the lowest filling of the orbitals, 3 runs (32 atoms, spin-polarised, light settings): from 30 s (4 k-points) to 6.4 min (8 k-points) on 4 vCPUs (AMD EPYC), summing to 7.8 min.", "r²SCAN+U relaxation, 2 runs (32 atoms, spin-polarised): 39 s (3×3×3 k-mesh, 5 steps) and 64 s (24 k-points, 8 steps) on 16 vCPUs (AMD EPYC).", "r²SCAN+U single point with band energies, 2 runs (32 atoms, 96 k-points, spin-polarised): 2.8 min (bands at 74 k-points) and 2.9 min (bands at 46 k-points) on 16 vCPUs.", "Together these used 6.5 vCPU-hours."]}}